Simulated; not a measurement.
{"property": "formation energy and charge levels of a defect in a 2D semiconductor or insulator", "host": "monolayer ZrS₂ (1T)", "formula": "ZrS2", "defect": "an adatom of Hf", "symbol": "Hf_ad", "series": ["Adatoms on monolayer ZrS₂, with what is put in changing", "Monolayers with Hf as an adatom, with the host changing"], "method": "Plane-wave PAW DFT in our DFT code, on a free-standing monolayer that repeats only in its plane, with no symmetry and no vibrations. r²SCAN+rVV10 made 96 rough relaxations in a cell of 36 sites at one k-point, from different sites, remade bonds, random moves and net spins, and from the lowest neutral shapes among 120 relaxations in a learned potential. The search had no starts from the learned potential PET-MAD. In 3,051 other cases its starts gave a neutral form over 0.1 eV (4% of a typical gap) below the other first starts' in 1.0%, and such a form of another defect in 2.4%. That test covered only neutral states. r²SCAN+rVV10 relaxed the lowest few at each charge in the main cell of 108 sites at Γ, and HSE06, which has no dispersion here, relaxed the lowest few of those, and each charge's shape at the next. r²SCAN+rVV10 also tried HSE06's lowest. rev-vdW-DF2 relaxed only r²SCAN+rVV10's lowest, or failing that HSE06's. Each of these three functionals has its own lattice, which is held. Forces were brought under 0.025 eV/Å. The charges from −2 to +2 were tried. The screened hybrid is a single point on HSE06's structure. It is r²SCAN with a share of exact exchange that follows the sheet's calculated screening, from 9% at short range to 100% at long range. Spin–orbit coupling is only in the values that name it, which are single points with any moment along the normal. Each listed charge's lowest state in the main cell was tested by our DFT code's search for lower electronic states. A charged cell is corrected to a lone defect by our own form of the dielectric-slab correction (after Komsa and others, Phys. Rev. X 4, 031044), with r²SCAN+rVV10's static polarisabilities and the far atoms' potentials.", "lab_check_and_known_error": "This kind missed its lab check for levels, sites and ionisation energies, and passed it for the type of doping. The levels were measured by tunnelling in Mo and W dichalcogenides on substrates, while these sheets are free, and are themselves uncertain by 0.1 to 0.35 eV. With spin–orbit shifts added, HSE06's one-electron levels missed 21 measured depths by 0.30 eV on average (14% of the gap, against a mark of 10%), mostly by being shallower, and ordered 87% of clearly different pairs rightly. Its charge transition levels missed 12 by 0.29 eV (15%), the screened hybrid's by 0.27 (14%), and both ordered only 55% rightly. HSE06 had the measured type of doping in 24 of 26 cases, and the site, shape or spin in 10 of 14, some of them measured on thicker crystals, and two hosts' ionisation energies missed by 3% on average. Before doubtful measurements were set aside those were 25 of 29, 10 of 15 and, for three hosts, 6%. No formation energy was checked against a measurement. In r²SCAN+rVV10, and mostly in Mo and W dichalcogenides, a cell about twice as large moved formation energies and levels by 0.02 eV on average (under 1% of the mean energy or gap), though a shallow carrier's can move by 0.2. In that functional VASP repeated 49 formation energies to 0.02 eV on average (0.7% of their mean size), and 99 levels to under 0.01 eV (0.3% of the gap). In 59 cases from across this kind, a search with three times the starts found an HSE06 state that was over 0.1 eV lower (4% of a typical gap) at 10 of 195 charges, by up to 0.85 eV, though at none in a Mo or W dichalcogenide.", "definitions": "A defect counts as named while its guests stay near their sites and no other atom leaves its own by most of a bond. Other defects of the same atoms, such as swaps, weren't searched in full. Charge transition levels are thermodynamic, between the lowest shapes and spins found at each charge, and include the weakly screened energy of charging a sheet in vacuum. Of the band gaps, only the screened hybrid's and G₀W₀'s have that energy too, so a level just beyond another method's edge (a negative depth) can be inside a free sheet's gap. The screened hybrid's depths can be a few tenths of an eV too large, as its gap is mostly wider than G₀W₀'s and lacks spin–orbit coupling. A substrate or a dielectric would narrow the gap, and make donors and acceptors shallower. A carrier spreads over the cell if its mean weight on the outer half of the atoms is over 60% of that on all. A charge that is only such a carrier isn't counted, and a method that doesn't hold a charge has no value for its levels. A defect that is positive at mid-gap acts as a donor, and one that is negative as an acceptor, while a neutral one may still be a deep trap. There two charges are given where a level lies within 0.1 eV, and a neutral defect's spread carrier counts as given up. The screening length is 2π times the in-plane polarisability. One-electron levels are Kohn–Sham eigenvalues above that method's valence band, aligned by the far atoms with no charge correction. They're among the ten bands on either side of the last filled one, less those that spread over the cell. Without spin or spin–orbit coupling each holds two electrons. HSE06's solid reservoirs have r²SCAN+rVV10's cells, which are scaled to its own minimum unless they hold layers, chains or molecules. In a limit that is rich in one of the host's elements, the monolayer sets the other's, and no further compound is considered. A method in which the monolayer is unstable against its elements has no such limits. Heights count from the bent sheet, and nearest atoms are in Å from the defect's middle, with z along the normal. Moments are Hirshfeld's. A small v is a vacancy.", "notes": ["Hf_ad(+2) is counted, in r²SCAN+rVV10 and the runs that start from it, with a net spin of 2 μB.", "Hf_ad(+2) has another spin within 0.05 eV in HSE06, so its spin is undecided.", "Hf_ad(+2) has opposed moments in HSE06, which favours them, so it may be a broken-symmetry stand-in for the true spin state. Its largest moment is 0.2 μB there, and 0.7 in r²SCAN+rVV10.", "Hf_ad(+1) has another spin within 0.05 eV in HSE06, so its spin is undecided.", "Hf_ad(0) has another spin within 0.05 eV in HSE06, so its spin is undecided.", "The charge +3 wasn't tried, and may be stable too."], "host_values": {"lattice_constants_Å": {"HSE06": [3.678], "r²SCAN+rVV10": [3.678], "rev-vdW-DF2": [3.664]}, "bonds_in_HSE06_Å": {"Zr–S": [2.56]}, "band_gap_eV": {"HSE06": 2.05, "screened hybrid": 2.86, "r²SCAN+rVV10": 1.54, "rev-vdW-DF2": 1.14, "r²SCAN+rVV10 with spin–orbit coupling": 1.49, "G₀W₀ from r²SCAN, on HSE06's structure": 2.77}, "valence_band_from_the_vacuum_eV": {"HSE06": -7.11, "screened hybrid": -7.51, "r²SCAN+rVV10": -6.8, "rev-vdW-DF2": -6.59, "r²SCAN+rVV10 with spin–orbit coupling": -6.76}, "static_screening_length_in_r²SCAN+rVV10_Å": 122.3, "carriers_trapped_by_the_perfect_sheet": {"about": "In the same cells and methods, the sheet with no defect was searched for a pair of holes or of electrons that traps itself, from joined atoms and broken bonds, and in HSE06 for a single carrier, from a few distortions. A positive depth means that they are lower trapped than in the band, and a negative one that the state is metastable. No barrier to trapping was calculated, and none of this was checked against a measurement.", "states": [{"carriers": "two holes", "structure_in_HSE06": "Of the host's atoms, these have drawn together: S–S from 3.68 to 2.08 Å. Of the host's atoms, these have drawn apart: S–Zr from 2.56 to 3.67 Å (×2). The sheet bends by 0.3 Å across the cell.", "transition": "(+2/0)", "above_the_valence_band_eV": {"HSE06": -0.04, "screened hybrid": 0.24, "r²SCAN+rVV10": -0.44}}]}, "formation_energy_eV_per_formula_unit": {"HSE06": -5.29, "r²SCAN+rVV10": -5.19, "rev-vdW-DF2": -4.7}}, "formation_energy_when_neutral_eV": {"caution": "Some of these results are doubtful; see the notes after them.", "from hcp Hf": {"HSE06": 1.04, "r²SCAN+rVV10": 1.01, "rev-vdW-DF2": 0.72}, "notes_on_the_results": {"caution": ["The defect overlaps its images, so this value depends on the cell's size. In r²SCAN+rVV10 it moves by +0.12 eV from Γ to the zone's boundary."]}}, "energy_released_as_the_free_neutral_atom_joins_the_sheet_eV": {"HSE06": 5.07, "r²SCAN+rVV10": 5.67, "rev-vdW-DF2": 5.76}, "charge_with_the_Fermi_level_at_mid_gap": {"HSE06": "+2", "screened hybrid": "+2 or +1", "r²SCAN+rVV10": "+2 or +1", "rev-vdW-DF2": "+2 or +1"}, "charges_stable_within_the_gap": {"HSE06": [2, 1, 0, -1], "screened hybrid": [2, 1, 0, -1, -2]}, "charge_transition_levels": [{"transition": "(+2/+1)", "caution": "Some of these results are doubtful; see the notes after them.", "from_the_vacuum_eV": {"HSE06": -5.96, "screened hybrid": -5.98, "r²SCAN+rVV10": -6.02, "rev-vdW-DF2": -6.12, "r²SCAN+rVV10 with spin–orbit coupling": -6.02}, "above_the_valence_band_eV": {"HSE06": 1.14, "screened hybrid": 1.52, "r²SCAN+rVV10": 0.78, "rev-vdW-DF2": 0.47, "r²SCAN+rVV10 with spin–orbit coupling": 0.74}, "below_the_conduction_band_eV": {"HSE06": 0.91, "screened hybrid": 1.34, "r²SCAN+rVV10": 0.76, "rev-vdW-DF2": 0.66, "r²SCAN+rVV10 with spin–orbit coupling": 0.75}, "notes_on_the_results": {"caution": ["At the charge +2, r²SCAN+rVV10 has another shape or spin than HSE06, and rev-vdW-DF2 starts from that."]}}, {"transition": "(+1/0)", "from_the_vacuum_eV": {"HSE06": -5.71, "screened hybrid": -5.72, "r²SCAN+rVV10": -5.71, "rev-vdW-DF2": -5.89, "r²SCAN+rVV10 with spin–orbit coupling": -5.71}, "above_the_valence_band_eV": {"HSE06": 1.4, "screened hybrid": 1.78, "r²SCAN+rVV10": 1.09, "rev-vdW-DF2": 0.7, "r²SCAN+rVV10 with spin–orbit coupling": 1.05}, "below_the_conduction_band_eV": {"HSE06": 0.66, "screened hybrid": 1.07, "r²SCAN+rVV10": 0.45, "rev-vdW-DF2": 0.44, "r²SCAN+rVV10 with spin–orbit coupling": 0.45}}, {"transition": "(0/-1)", "from_the_vacuum_eV": {"HSE06": -5.33, "screened hybrid": -5.32, "r²SCAN+rVV10": -5.35, "rev-vdW-DF2": -5.51, "r²SCAN+rVV10 with spin–orbit coupling": -5.35}, "above_the_valence_band_eV": {"HSE06": 1.78, "screened hybrid": 2.19, "r²SCAN+rVV10": 1.45, "rev-vdW-DF2": 1.08, "r²SCAN+rVV10 with spin–orbit coupling": 1.41}, "below_the_conduction_band_eV": {"HSE06": 0.27, "screened hybrid": 0.67, "r²SCAN+rVV10": 0.08, "rev-vdW-DF2": 0.06, "r²SCAN+rVV10 with spin–orbit coupling": 0.08}}, {"transition": "(-1/-2)", "from_the_vacuum_eV": {"HSE06": -5.0, "screened hybrid": -5.01, "r²SCAN+rVV10": -5.03, "rev-vdW-DF2": -5.18, "r²SCAN+rVV10 with spin–orbit coupling": -5.02}, "above_the_valence_band_eV": {"HSE06": 2.11, "screened hybrid": 2.5, "r²SCAN+rVV10": 1.77, "rev-vdW-DF2": 1.42, "r²SCAN+rVV10 with spin–orbit coupling": 1.73}, "below_the_conduction_band_eV": {"HSE06": -0.06, "screened hybrid": 0.36, "r²SCAN+rVV10": -0.24, "rev-vdW-DF2": -0.28, "r²SCAN+rVV10 with spin–orbit coupling": -0.24}}], "agreement_of_the_methods": "HSE06, r²SCAN+rVV10 and rev-vdW-DF2 agree on the sign of the formation energy from the elements, and span 0.32 eV, or 31% of the largest. HSE06, screened hybrid, r²SCAN+rVV10 and rev-vdW-DF2 agree on its charge at mid-gap, though a level lies close to there. From the vacuum, the 4 functionals' (+2/+1) levels span 0.16 eV, or 8% of HSE06's gap. From the vacuum, the 4 functionals' (+1/0) levels span 0.18 eV, or 9% of HSE06's gap. From the vacuum, the 4 functionals' (0/-1) levels span 0.19 eV, or 9% of HSE06's gap. From the vacuum, the 4 functionals' (-1/-2) levels span 0.18 eV, or 9% of HSE06's gap.", "states": [{"charge": 2, "method": "HSE06", "net_spin_μB": 0, "structure": "One Hf lies 1.05 Å beyond the sheet's outer plane of atoms, in line with a site of S on the sheet's far side along the normal, with 3 S at 2.37 Å and 3 Zr at 3.09 and 3.56 (×2) Å.", "largest_moments_μB": ["Hf 0.20", "Zr -0.12"], "Bader_charges_e": ["Hf +1.77"], "one_electron_levels_in_the_gap_eV": {"HSE06": ["1.03: up, filled, 41% on Hf, 34% on S, 26% on Zr", "1.92: up, empty, 49% on Zr, 40% on S, 11% on Hf", "1.11: down, filled, 40% on Zr, 38% on S, 22% on Hf", "1.95: down, empty, 52% on Zr, 41% on S, 7% on Hf"], "r²SCAN+rVV10 with spin–orbit coupling": ["0.78: filled", "1.13: filled", "1.38 (×2): empty", "1.41: empty"]}, "charge_correction_eV": 2.12, "nearest_atoms": ["Hf 0.00 0.00 2.42", "S -1.87 1.08 1.48", "S -0.24 -2.15 1.47", "S 1.75 1.29 1.47", "Zr 1.65 -0.96 0.00", "Zr -0.14 2.33 -0.27", "Zr -2.09 -1.04 -0.26", "S -0.14 0.08 -1.49"], "next_states_found": [{"higher_by_eV": {"HSE06": 0.03}, "net_spin_μB": 2, "structure": "One Hf lies 1.03 Å beyond the sheet's outer plane of atoms, in line with a site of S on the sheet's far side along the normal, with 3 S at 2.36 (×2) and 2.38 Å and 3 Zr at 3.29 (×2) and 3.54 Å."}, {"higher_by_eV": {"HSE06": 0.04}, "net_spin_μB": 0, "structure": "One Hf lies 1.17 Å beyond the sheet's outer plane of atoms, in line with a site of Zr along the normal, with 3 S at 2.39 Å and 1 Zr at 2.78 Å. The sheet bends by 0.2 Å across the cell."}]}, {"charge": 1, "method": "HSE06", "net_spin_μB": 3, "structure": "One Hf lies 0.97 Å beyond the sheet's outer plane of atoms, in line with a site of S on the sheet's far side along the normal, with 3 S at 2.38 Å and 3 Zr at 3.26 Å.", "largest_moments_μB": ["Hf 0.93", "Zr 0.28", "Zr 0.28", "Zr 0.28", "S 0.11", "S 0.11", "S 0.11"], "Bader_charges_e": ["Hf +1.68"], "one_electron_levels_in_the_gap_eV": {"HSE06": ["0.80: up, filled, 42% on Hf, 37% on S, 21% on Zr", "1.14 (×2): up, filled, 42% on S, 40% on Zr, 18% on Hf", "1.92 (×3): down, empty, 53% on Zr, 40% on S, 8% on Hf"], "r²SCAN+rVV10 with spin–orbit coupling": ["0.65: filled", "1.02 (×2): filled", "1.38 (×3): empty"]}, "charge_correction_eV": 0.62, "nearest_atoms": ["Hf 0.00 0.00 2.40", "S 1.92 1.11 1.53", "S 0.00 -2.22 1.53", "S -1.92 1.11 1.53", "Zr 0.00 2.16 -0.04", "Zr 1.87 -1.08 -0.04", "Zr -1.87 -1.08 -0.04", "S 0.00 0.00 -1.42"], "next_states_found": [{"higher_by_eV": {"HSE06": 0.01}, "net_spin_μB": 1, "structure": "One Hf lies 0.98 Å beyond the sheet's outer plane of atoms, in line with a site of S on the sheet's far side along the normal, with 3 S at 2.37 (×2) and 2.39 Å and 3 Zr at 3.15 (×2) and 3.49 Å."}, {"higher_by_eV": {"HSE06": 0.03}, "net_spin_μB": 1, "structure": "One Hf lies 1.01 Å beyond the sheet's outer plane of atoms, in line with a site of S on the sheet's far side along the normal, with 3 S at 2.38 Å and 3 Zr at 3.04, 3.43 and 3.46 Å."}]}, {"charge": 0, "method": "HSE06", "net_spin_μB": 2, "structure": "One Hf lies 0.94 Å beyond the sheet's outer plane of atoms, in line with a site of S on the sheet's far side along the normal, with 3 S at 2.39 Å and 3 Zr at 3.16 Å.", "largest_moments_μB": ["Hf 0.37", "Zr 0.25", "Zr 0.25", "Zr 0.25", "Zr 0.08", "Zr 0.08", "Zr 0.08"], "Bader_charges_e": ["Hf +1.52"], "one_electron_levels_in_the_gap_eV": {"HSE06": ["0.85: up, filled, 40% on S, 36% on Zr, 24% on Hf", "1.07 (×2): up, filled, 42% on Zr, 40% on S, 18% on Hf", "1.02: down, filled, 36% on S, 33% on Hf, 31% on Zr", "1.85 (×2): down, empty, 51% on Zr, 39% on S, 10% on Hf"], "r²SCAN+rVV10 with spin–orbit coupling": ["0.77 (×2): filled", "0.92 (×2): filled", "1.32 (×2): empty"]}, "nearest_atoms": ["Hf 0.00 0.00 2.38", "S 1.95 1.12 1.58", "S 0.00 -2.25 1.57", "S -1.95 1.12 1.58", "Zr 0.00 2.05 -0.02", "Zr 1.77 -1.02 -0.03", "Zr -1.77 -1.02 -0.03", "S 0.00 0.00 -1.57"], "next_states_found": [{"higher_by_eV": {"HSE06": 0.03}, "net_spin_μB": 0, "structure": "One Hf lies 0.98 Å beyond the sheet's outer plane of atoms, in line with a site of S on the sheet's far side along the normal, with 3 S at 2.38 Å and 3 Zr at 3.09 (×2) and 3.49 Å."}, {"higher_by_eV": {"HSE06": 0.07}, "net_spin_μB": 0, "structure": "One Hf lies 0.96 Å beyond the sheet's outer plane of atoms, in line with a site of S on the sheet's far side along the normal, with 3 S at 2.38 Å and 3 Zr at 3.08 and 3.24 (×2) Å. Its moments are opposed (a broken-symmetry state), so this isn't a true gap between multiplets."}]}, {"charge": -1, "method": "HSE06", "net_spin_μB": 1, "structure": "One Hf lies 0.95 Å beyond the sheet's outer plane of atoms, in line with a site of S on the sheet's far side along the normal, with 3 S at 2.39 Å and 3 Zr at 3.10 (×2) and 3.21 Å.", "largest_moments_μB": ["Zr 0.26", "Hf 0.18", "Zr 0.06", "Zr 0.06", "Zr 0.05", "Zr 0.05"], "Bader_charges_e": ["Hf +1.46"], "one_electron_levels_in_the_gap_eV": {"HSE06": ["0.90: up, filled, 38% on S, 37% on Zr, 25% on Hf", "1.13: up, filled, 44% on Zr, 39% on S, 17% on Hf", "1.19: up, filled, 45% on Zr, 37% on S, 18% on Hf", "0.99: down, filled, 36% on S, 36% on Zr, 28% on Hf", "1.28: down, filled, 46% on Zr, 36% on S, 18% on Hf", "1.82: down, empty, 50% on Zr, 38% on S, 11% on Hf"], "r²SCAN+rVV10 with spin–orbit coupling": ["0.77 (×2): filled", "0.96: filled", "1.00: filled", "1.10: filled", "1.29: empty"]}, "charge_correction_eV": 0.28, "nearest_atoms": ["Hf 0.00 0.00 2.39", "S -1.97 1.07 1.58", "S -0.06 -2.24 1.58", "S 1.93 1.12 1.54", "Zr -0.04 2.01 0.03", "Zr 1.72 -1.04 0.03", "Zr -1.82 -1.05 -0.04", "S -0.02 -0.01 -1.54"]}, {"charge": -2, "method": "HSE06", "net_spin_μB": 0, "structure": "One Hf lies 0.95 Å beyond the sheet's outer plane of atoms, in line with a site of S on the sheet's far side along the normal, with 3 S at 2.39 Å and 3 Zr at 3.11 Å.", "Bader_charges_e": ["Hf +1.40"], "one_electron_levels_in_the_gap_eV": {"HSE06": ["0.96: filled, 39% on Zr, 36% on S, 26% on Hf", "1.27 (×2): filled, 47% on Zr, 36% on S, 17% on Hf"], "r²SCAN+rVV10 with spin–orbit coupling": ["0.78 (×2): filled", "1.06 (×4): filled"]}, "charge_correction_eV": 1.46, "nearest_atoms": ["Hf 0.00 0.00 2.40", "S 1.94 1.12 1.58", "S 0.00 -2.24 1.58", "S -1.93 1.12 1.56", "Zr 1.76 -1.02 0.05", "Zr 0.01 2.02 0.04", "Zr -1.74 -1.02 0.04", "S 0.02 -0.01 -1.53"]}], "lowest_neutral_shapes_of_the_search": [{"method": "r²SCAN+rVV10, roughly, in the small cell", "above_the_lowest_eV": 0.0, "net_spin_μB": 2, "structure": "One Hf lies 0.93 Å beyond the sheet's outer plane of atoms, in line with a site of S on the sheet's far side along the normal, with 3 S at 2.39 Å and 3 Zr at 3.16 (×2) and 3.17 Å."}, {"method": "r²SCAN+rVV10, roughly, in the small cell", "above_the_lowest_eV": 0.03, "net_spin_μB": 0, "structure": "One Hf lies 0.97 Å beyond the sheet's outer plane of atoms, in line with a site of S on the sheet's far side along the normal, with 3 S at 2.38 Å and 3 Zr at 3.09 (×2) and 3.48 Å."}, {"method": "r²SCAN+rVV10, roughly, in the small cell", "above_the_lowest_eV": 0.66, "net_spin_μB": 2, "structure": "One Hf lies 1.11 Å beyond the sheet's outer plane of atoms, in line with a site of Zr along the normal, with 3 S at 2.39 Å and 1 Zr at 2.75 Å."}], "run_times": ["r²SCAN+rVV10 single point in our DFT code (36 atoms): 11 s on 4 vCPUs (AMD EPYC).", "r²SCAN+rVV10 rough relaxations of the search, up to eight in turn, in our DFT code, 19 runs (37 atoms): 73 to 2,615 s each on 4 vCPUs (AMD EPYC 9755, AMD EPYC 9845).", "relaxations with a learned potential, and not DFT (37 atoms): 5 s on one shared H100.", "r²SCAN+rVV10 single point in our DFT code, 7 runs (108 to 109 atoms): 29 to 180 s each on 16 vCPUs (AMD EPYC, AMD EPYC 9755, Intel Xeon 6975P-C).", "r²SCAN+rVV10 relaxation in our DFT code, 15 runs (109 atoms): 101 to 608 s each on 16 vCPUs (AMD EPYC 9755, Intel Xeon 6975P-C, Intel Xeon Platinum 8488C).", "HSE06 single point in our DFT code (108 atoms): 15 s on one H200.", "HSE06 relaxation in our DFT code, 17 runs (109 atoms): 15 to 48 s each on one H100.", "HSE06 search for a lower electronic state in our DFT code, 8 runs (109 atoms): 29 to 100 s each on one H100.", "r²SCAN+rVV10 search for a lower electronic state in our DFT code, 7 runs (109 atoms): 314 to 937 s each on 16 vCPUs (AMD EPYC 9755, Intel Xeon 6975P-C).", "screened hybrid single point in our DFT code (108 atoms): 24 s on one H100.", "screened hybrid single point with a search for a lower electronic state in our DFT code, 5 runs (109 atoms): 49 to 114 s each on one H100.", "rev-vdW-DF2 single point in our DFT code (108 atoms): 21 s on 16 vCPUs (AMD EPYC).", "rev-vdW-DF2 relaxation with a search for a lower electronic state in our DFT code, 5 runs (109 atoms): 131 to 256 s each on 16 vCPUs (AMD EPYC 9755, Intel Xeon 6975P-C).", "r²SCAN+rVV10 spin–orbit single point in our DFT code (108 atoms): 16 s on one H200.", "r²SCAN+rVV10 spin–orbit single point with a search for a lower electronic state in our DFT code, 5 runs (109 atoms): 18 to 42 s each on one H100."]}